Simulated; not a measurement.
{"formula": "MnPt5", "space_group": "C2/m", "property": "surface energy and work function", "of": {"face": "(1 1 0)", "terminations": ["Mn, with Pt at 0.66 Å beneath it as cut", "Pt, with Pt at 0.67 Å, Pt at 1.33 Å, Pt at 1.98 Å and Pt at 2.66 Å beneath it as cut"]}, "method": {"name": "r²SCAN on a slab", "program": "dft", "known_error": "In our r²SCAN tests on four faces of Fe and Ni, work functions were 0.25 to 1.0 eV too low, and Fe's mean surface energy matched measurement; other magnets' are untested."}, "notes": ["The slab was started in the crystal's magnetic order, and no other was tried at the face.", "The surface stress is rough: in our test on one face of a metal, it went from 0.8 to 1.9 N/m with the mesh and the thickness.", "The moments are sizes, for each element's outermost atoms, however deep those lie. Each is within a sphere whose radius is about 0.4 of its atom's shortest bond, so a change in that bond at the face changes the value by that alone.", "The cut breaks 30.6 Pt–Pt (2.76 to 2.80 Å) and 26.3 Mn–Pt (2.75 to 2.81 Å) bonds per nm², for the two new faces together.", "The slab's two sides differ, so its energy and stress are their means, and any pair of numbers is in the order of the terminations.", "The slab is bare and stoichiometric. A learned potential (PET-OMat) chose its cut and starting positions, from which r²SCAN relaxed it, with its middle held. A reconstruction may have been missed, and no other thickness was tried.", "The values leave out spin–orbit coupling.", "The remaining notes are on the crystal's structure and ground state.", "A non-collinear magnetic order, of which none was calculated, may be lower.", "r²SCAN can give a metal moments that are too large, or that the real one lacks, and can choose the wrong order."], "caution": "The crystal's structure or ground state is in some doubt; see the notes after the results.", "values": {"mean_surface_energy_J_per_m2": 2.0, "work_function_eV": [4.27, 5.31], "mean_tensile_surface_stress_averaged_over_directions_N_per_m": 2.2, "outer_atoms_move_out_from_slab_middle_A": [{"Mn": -0.16}, {"Pt": -0.24}], "moment_within_spheres_of_topmost_atoms_μB": [{"Mn": 4.22}, {"Mn": 4.09}], "their_moment_within_spheres_in_the_crystal_μB": [{"Mn": 4.09}, {"Mn": 4.09}]}, "structure": {"cell": {"a": 4.793, "b": 8.395, "c": 4.792, "beta": 109.63}, "sites": [["Mn", "2a", 0, 0, 0], ["Pt", "2d", 0, 0.5, 0.5], ["Pt", "4g", 0, 0.3351, 0], ["Pt", "4h", 0, 0.1659, 0.5]], "relaxed_in": "r²SCAN", "starting_structure": "a calculated one from the Alexandria database", "slab": {"atoms": 72, "thickness_A": 11.9, "surface_cell": {"a": 6.21, "b": 14.7, "gamma": 89.5}}}, "ground_state": {"method": "r²SCAN", "program": "dft", "energy_above_hull_meV_per_atom": 42, "magnetic_order": "antiferromagnetic"}, "notes_on_the_results": {"notes": ["Another cut of this face gives 2.01 J/m², as the mean of its two sides.", "Another cut of this face gives 2.0 J/m².", "The remaining notes are on the crystal's structure and ground state.", "The crystal lies 42 meV per atom above another structure of this formula, one from Alexandria in space group Cmmm.", "In its magnetic order, a distortion shifts atoms by up to 0.02 Å, which is averaged out in the structure that is given."]}, "run_times": {"this_property": ["The learned potential PET-OMat, first guess at the structure, which DFT may not use (24 atoms): 10 s on 4 vCPUs (Intel Xeon).", "The learned potential PET-OMat, screening and relaxations of candidate slabs, 3 runs (at most 96 atoms): from 50 s (1 face) to 3.4 min (7 faces) on 16 vCPUs (AMD EPYC), summing to 5.3 min.", "r²SCAN relaxation in a fixed cell, 5 runs (72 atoms, spin-polarised, cell with vacuum): from 4.6 min (16 k-points, 6 steps) to 6.8 min (18 k-points, 5 steps) on 16 vCPUs (AMD EPYC), summing to 30 min.", "r²SCAN single point, 8 runs (spin-polarised): from 2.6 min (24 atoms, 612 k-points) to 9.0 min (72 atoms, 36 k-points, cell with vacuum) on 16 vCPUs (AMD EPYC), summing to 40 min.", "Together these used 20 vCPU-hours.", "These runs were for 5 cuts of its faces together."]}}